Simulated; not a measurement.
{"formula": "BiMgO3", "space_group": "P2_1/c", "property": "surface energy and band edges", "of": {"face": "(0 1 0)", "termination": "O, with 2 O at 0.29 Å beneath it as cut"}, "method": {"name": "r²SCAN on a slab, with HSE06 for the band edges that are marked so", "program": "dft", "known_error": "In our tests on ten faces, ionisation energies were on average 0.4 eV off in HSE06 and 0.8 in r²SCAN, and up to 1.1 and 1.7 too low (MgO), and seven faces' affinities 0.3 and 0.4 eV off on average, and up to 0.9 and 1.2; the surface energy is untested."}, "notes": ["The band edges are the crystal's own, and leave out the face's states in the gap.", "The cut breaks 8.8 Bi–O (2.13 to 2.25 Å) and 4.4 Mg–O (2.10 Å) bonds per nm², besides 4.4 Mg–O (2.81 Å) contacts, for the two new faces together.", "The slab is bare and stoichiometric. A learned potential (PET-OMat) chose its cut and starting positions, from which r²SCAN relaxed it, with its middle held. A reconstruction may have been missed.", "The remaining notes are on the crystal's structure and ground state.", "The gap in r²SCAN is typically 20 to 30% too narrow, by our tests.", "With spin–orbit coupling a gap in r²SCAN is usually too narrow, so it needn't be nearer the real one than the gap without."], "caution": "Some of these results are doubtful; see the notes after them.", "values": {"surface_energy_J_per_m2": null, "ionisation_energy_eV": 5.9, "electron_affinity_eV": 4.21, "ionisation_energy_hse06_eV": 6.33, "electron_affinity_hse06_eV": 3.97, "gap_at_face_eV": 1.45, "empty_surface_states_below_conduction_bottom_eV": 0.24, "tensile_surface_stress_averaged_over_directions_N_per_m": 3.6, "outer_atoms_move_out_from_slab_middle_A": {"O": -0.52}}, "structure": {"cell": {"a": 5.603, "b": 5.657, "c": 9.811, "beta": 124.61}, "sites": [["Bi", "2a", 0, 0, 0], ["Bi", "2d", 0.5, 0, 0.5], ["Mg", "4e", 0.242, 0.0213, 0.7196], ["O", "4e", 0.1278, 0.1422, 0.4613], ["O", "4e", 0.2436, 0.6895, 0.3902], ["O", "4e", 0.4135, 0.1346, 0.2716]], "relaxed_in": "r²SCAN", "starting_structure": "a guess, made by putting other elements into another crystal's structure, and relaxing or resizing it with learned potentials", "slab": {"atoms": 60, "thickness_A": 17.0, "surface_cell": {"a": 5.6, "b": 8.07, "gamma": 90.2}}}, "ground_state": {"method": "r²SCAN", "program": "dft", "energy_above_hull_meV_per_atom": 117, "magnetic_order": "none"}, "notes_on_the_results": {"notes": ["Relaxed in a learned potential, the crystal would itself distort in this face's cell. That may have lowered the surface energy by up to 0.32 J/m², so it isn't given as a value. The slab's free planes may have distorted too, so its other values are less sure.", "Relaxing forms new Mg–O bonds of 2.05 Å in place of severed ones.", "It moves O atoms by up to 2.2 Å, so the values are of a face that has rearranged, and may no longer end as it was cut.", "The surface energy isn't converged with thickness: a thinner slab gives 0.63 J/m².", "The surface stress isn't converged with thickness: a thinner slab gives 2.9 N/m.", "The values leave out spin–orbit coupling, which takes the crystal's gap from 1.69 to 1.55 eV, and can move both band edges.", "The remaining notes are on the crystal's structure and ground state.", "Another structure of this formula, one built by analogy with a form of BaBiO₃, in space group R-3, lies 18 meV per atom below the crystal."]}, "run_times": {"this_property": ["The learned potential PET-OMat, first guess at the structure, which DFT may not use (20 atoms): 12 s on 4 vCPUs (AMD EPYC).", "The learned potential PET-OMat, screening and relaxations of candidate slabs, 3 runs (at most 128 atoms): from 2.6 min (1 face) to 18 min (15 faces) on 16 vCPUs (AMD EPYC), summing to 27 min.", "r²SCAN single point, 16 runs: from 6 s (20 atoms, 5×5×5 k-mesh) to 26 min (200 atoms, 30 k-points, cell with vacuum) on 16 vCPUs, summing to 46 min.", "r²SCAN single point, 5 runs: from 13 s (20 atoms, 60 k-points) to 48 s (40 atoms, 6 k-points, cell with vacuum) on 4 vCPUs (Intel Xeon), summing to 2.4 min.", "r²SCAN relaxation in a fixed cell, 6 runs (cell with vacuum): from 17 s (40 atoms, 6 k-points, 7 steps) to 2.9 min (200 atoms, 4 k-points, 11 steps) on 16 vCPUs, summing to 9.8 min.", "r²SCAN single point with band energies, 3 runs (cell with vacuum): from 41 s (60 atoms, 12 k-points, bands at 29 k-points) to 2.6 min (200 atoms, 4 k-points, bands at 14 k-points) on 16 vCPUs (AMD EPYC), summing to 4.8 min.", "r²SCAN single point with band energies, 2 runs (20 atoms, bands at 1 k-point): 14 s (32 k-points) and 22 s (36 k-points) on 4 vCPUs (Intel Xeon).", "HSE06 single point with band energies (20 atoms, 32 k-points, bands at 3 k-points): 30 s on 16 vCPUs (AMD EPYC).", "HSE06 single point, 2 runs (40 atoms, cell with vacuum): 36 s (6 k-points) and 80 s (9 k-points) on 16 vCPUs.", "Together these used 24 vCPU-hours.", "These runs were for 5 cuts of its faces together."]}}